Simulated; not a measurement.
{"film": "silicon-rich hydrogenated amorphous silicon nitride (SiN:H) with 13% H", "gas": "NH₃", "method": "Plane-wave PAW DFT in VASP 6.6.1, at Γ, in fixed periodic cells with one neutral molecule or atom of the gas. The learned potential PET-MAD-S 1.6, with D3, proposed the sites and paths, and chose the optimiser's steps. Any structure here was then relaxed on r²SCAN+rVV10's own forces, with a cutoff of 400 eV and VASP's standard PAW datasets for most non-metals. Those settings also gave the vibrations, and leave multiple bonds such as N₂'s about 1% too long. Energies are single points at those structures, with more accurate datasets and a cutoff of 600 eV, in r²SCAN+rVV10, rev-vdW-DF2, PBE0-D3(BJ) and r²SCAN. The last lacks long-range dispersion, and any of them may prefer another site or path than the first's. Spin is assumed to be absent. Energies have no zero-point or thermal term, unless they say so.", "cells": "The film is modelled by 5 periodic cells, with no surface, which were chosen from 12 for a low energy and a wide gap. Each was built from chosen groups, with no dangling bond, by Wooten, Winer and Weaire's bond switching on our own rough springs, at a chosen 2.6 g/cm³, so its chemistry is assumed, and a deposited film has more defects. The learned potential PET-MAD-S 1.6 then relaxed each, with or without a brief anneal, and kept whichever of 50 or more local disturbances lowered it, and r²SCAN+rVV10 relaxed it to zero stress. This case tried 5 of them, with their atoms relaxed again in VASP.", "check_against_measurements": "This case has no verdict of its own. r²SCAN+rVV10's medians, with zero-point energy, were compared with measurements by marks that were set beforehand. For He, Ne, H₂, O₂, Ar and N₂ in plain, melt-quenched amorphous SiO₂ they're 0.07 eV from silica glass's heats of solution on average, and five bind too strongly. That passes the mark of 0.1 eV, but is 64% of their mean size, so it shows little more than that they're small. SiO₂ of ordinary density that was built by bond switching does the same.", "known_errors": "These are in r²SCAN+rVV10, with percentages of the values' mean size. A case's cells scatter by 0.12 eV (33%) on average, as a standard deviation, so a median of five is itself rough. In cells of 22 films, nearly all of light elements, eight k-points, relaxing at the final settings, or single points in a second code (our DFT code) each moved the value by at most 0.006 eV (under 2%) on average, as did eight copies of the cell with one molecule, in the learned potential. A harder search from another seed found a site more than 0.05 eV lower in 1 of 30 cells, by 0.38 eV (57% of that one).", "film_alone": {"atoms_in_a_cell": {"Si": 52, "N": 56, "H": 16}, "density_g_per_cm3": 2.62, "median_gap_at_Γ_eV": {"r²SCAN+rVV10": 2.65, "rev-vdW-DF2": 2.35, "PBE0-D3(BJ)": 4.08, "r²SCAN": 2.67}}, "definitions": "A cell's energy of solution is that of moving one molecule or atom from the vacuum to the lowest site found in that cell, and is negative where it binds. The gas has to stay whole, with no new covalent bond, though it may bind to a metal's ion, and H₂O, NH₃, HF and H₂ to any cation. The potential relaxed it from dozens of starts in each cell, and r²SCAN+rVV10 from the lowest few of those. A real film also has rare sites that cells so small lack, which could hold the first of a gas more tightly. The gas's vibrations are harmonic, with the film held. One whose force constant is negative or under 0.05 eV/Å² is listed as soft, and is raised to that wherever it's used. The film's strain energy is that of its atoms as they stand, with the gas taken away, minus the relaxed film's. Two of the film's atoms count as bonded up to 0.33 Å beyond their covalent radii's sum, but not a metal to a metal, Si or Ge, nor two cations that only share an edge. A bond is listed as broken or made only if their distance also changes by more than 0.5 Å.", "cells_with_a_value": 5, "doubts": ["Some of these results are doubtful; see the notes after them."], "free_gas_in_r²SCAN+rVV10": {"bonds_Å": [1.017, 1.017, 1.018], "wavenumbers_per_cm": [1030, 1650, 1650, 3460, 3580, 3580]}, "median_energy_of_solution_eV": {"r²SCAN+rVV10": -0.59, "rev-vdW-DF2": -0.51, "PBE0-D3(BJ)": -0.65, "r²SCAN": -0.27}, "methods_with_dispersion_agree": {"on_the_sign": true, "spread_eV": 0.14, "as_a_percent_of_r²SCAN+rVV10's": 24}, "r²SCAN+rVV10's_median_with_the_gas's_zero-point_energy_eV": -0.42, "by_cell": {"cell 1": {"energy_above_the_free_gas_eV": {"r²SCAN+rVV10": -0.96, "rev-vdW-DF2": -0.87, "PBE0-D3(BJ)": -1.0, "r²SCAN": -0.67}, "r²SCAN+rVV10": {"zero-point_energy_above_the_free_gas's_eV": 0.16, "gas's_wavenumbers_per_cm": [190, 290, 340, 370, 750, 810, 1280, 1580, 1630, 3300, 3440, 3500], "gas's_bonds_Å": [1.022, 1.023, 1.029], "nearest_contacts_Å": "N···Si 1.99, H···N 2.01, H···H 2.07, H···H 2.08, H···H 2.36, H···N 2.54", "gas's_Bader_charge": 0.0, "from_its_centre_to_the_untouched_film's_nearest_atom_Å": 2.31, "film's_largest_move_Å": "H 0.34", "film's_strain_energy_eV": 0.75, "film's_bonds_changed": "none", "gas's_atoms_from_its_centre_Å": "N -0.03 -0.04 -0.05; H -0.75 0.52 0.41; H 0.43 -0.61 0.67; H 0.67 0.60 -0.44", "film's_atoms_within_4_Å_of_that_centre": "Si -0.80 -1.33 -1.35; H -0.65 2.15 -0.86; H -0.73 0.95 -2.30; N -1.58 -2.09 0.16; N -0.99 -0.01 -2.52; N 0.81 -2.07 -1.74; N 1.04 -2.50 1.00; H 1.98 2.09 -1.06; H -1.43 -1.14 2.49; Si 1.84 -2.78 -0.51; Si -0.59 -3.20 0.96; H -1.31 1.22 3.28; N -3.66 -0.55 -0.78; Si -0.76 3.59 -1.10; Si 1.82 -2.30 2.57; Si -3.28 -2.20 -0.19"}}, "cell 2": {"energy_above_the_free_gas_eV": {"r²SCAN+rVV10": -0.59, "rev-vdW-DF2": -0.51, "PBE0-D3(BJ)": -0.72, "r²SCAN": -0.27}, "r²SCAN+rVV10": {"zero-point_energy_above_the_free_gas's_eV": 0.17, "gas's_wavenumbers_per_cm": [280, 350, 360, 420, 810, 840, 1320, 1570, 1610, 3280, 3390, 3450], "gas's_bonds_Å": [1.023, 1.026, 1.028], "nearest_contacts_Å": "H···H 1.85, H···N 1.92, N···Si 1.98, H···H 2.12, H···N 2.30, H···N 2.47", "gas's_Bader_charge": -0.04, "from_its_centre_to_the_untouched_film's_nearest_atom_Å": 2.3, "film's_largest_move_Å": "Si 0.26", "film's_strain_energy_eV": 0.84, "film's_bonds_changed": "none", "gas's_atoms_from_its_centre_Å": "N -0.03 -0.02 -0.05; H -0.49 0.82 0.30; H -0.07 -0.75 0.66; H 0.95 0.23 -0.21", "film's_atoms_within_4_Å_of_that_centre": "Si -0.68 -0.93 -1.68; N 0.82 -1.89 -1.48; H 0.89 -1.10 2.21; H -1.40 -0.19 2.22; N -1.84 -1.98 -0.58; N -1.24 2.44 -0.41; N -0.68 0.71 -2.72; Si -0.27 2.18 -1.88; N 1.47 2.07 -1.49; Si -2.78 1.58 -0.37; Si -3.12 -0.83 -0.39; Si 1.33 -2.97 -0.19; H 0.17 2.79 1.72; N 2.58 -2.16 0.65; Si 2.35 -1.33 2.13; N 0.03 -3.39 0.87; H -0.81 -1.92 2.86; N 3.67 0.09 -0.62; Si -0.53 3.63 0.70; N 3.09 0.20 2.14; Si -2.83 -0.27 2.56; Si -1.29 -3.61 -0.25; Si 2.01 -1.92 -2.71; Si 2.44 1.29 -2.74"}}, "cell 3": {"energy_above_the_free_gas_eV": {"r²SCAN+rVV10": -0.62, "rev-vdW-DF2": -0.56, "PBE0-D3(BJ)": -0.65, "r²SCAN": -0.36}, "r²SCAN+rVV10": {"zero-point_energy_above_the_free_gas's_eV": 0.08, "gas's_wavenumbers_per_cm": [110, 120, 150, 210, 400, 450, 1080, 1610, 1640, 3410, 3510, 3550], "gas's_bonds_Å": [1.019, 1.021, 1.022], "nearest_contacts_Å": "N···H 1.88, H···H 1.94, H···H 2.04, H···N 2.30, H···H 2.31, H···N 2.65", "gas's_Bader_charge": 0.02, "from_its_centre_to_the_untouched_film's_nearest_atom_Å": 1.93, "film's_largest_move_Å": "H 0.26", "film's_strain_energy_eV": 0.07, "film's_bonds_changed": "none", "gas's_atoms_from_its_centre_Å": "N -0.05 -0.04 -0.02; H 0.85 -0.25 -0.47; H -0.25 0.95 -0.19; H 0.07 -0.15 0.99", "film's_atoms_within_4_Å_of_that_centre": "H -1.44 -0.42 -1.23; H 2.01 -1.75 0.28; H 0.49 2.60 -0.89; H -2.45 -1.34 0.89; N -2.23 -0.31 -1.89; H -0.02 2.85 1.09; N -0.70 -0.04 3.15; N -2.44 2.37 -0.66; N 0.47 2.87 1.99; N -2.75 -1.39 1.85; Si 2.16 2.46 1.83; Si -1.93 1.32 2.99; Si -1.59 -1.57 3.08; Si -3.03 1.25 -1.93; H 0.94 0.89 -3.61; H -2.45 -3.00 -0.15; Si 1.75 3.35 -1.12; Si 3.23 -1.97 1.11"}}, "cell 4": {"energy_above_the_free_gas_eV": {"r²SCAN+rVV10": 1.79, "rev-vdW-DF2": 1.87, "PBE0-D3(BJ)": 1.77, "r²SCAN": 2.12}, "r²SCAN+rVV10": {"zero-point_energy_above_the_free_gas's_eV": 0.13, "gas's_wavenumbers_per_cm": [200, 280, 360, 670, 880, 990, 1400, 1530, 1570, 2530, 3230, 3380], "gas's_bonds_Å": [1.029, 1.034, 1.077], "nearest_contacts_Å": "H···N 1.72, N···Si 1.80, H···Si 2.31, H···N 2.46, N···H 2.52, H···N 2.53", "gas's_Bader_charge": -0.07, "from_its_centre_to_the_untouched_film's_nearest_atom_Å": 1.14, "film's_largest_move_Å": "Si 1.38", "film's_strain_energy_eV": 3.41, "part_of_that_which_stays_once_the_film_is_relaxed_without_the_gas_eV": 0.76, "film's_bonds_changed": {"broken": {"Si–N": 2, "Si–Si": 1, "N–H": 1}, "made": {"Si–N": 2, "N–H": 1}}, "gas's_atoms_from_its_centre_Å": "N -0.07 0.00 -0.01; H 0.39 0.65 -0.65; H 0.25 0.35 0.96; H 0.35 -0.93 -0.20", "film's_atoms_within_4_Å_of_that_centre": "Si -1.83 0.06 -0.38; H -2.28 1.10 0.49; N 1.55 0.91 1.93; N -1.76 0.75 -1.98; Si 2.46 -0.27 1.21; N -2.50 -1.45 0.20; N 1.95 -0.90 -2.06; Si 2.92 0.18 -1.13; N 1.90 -1.99 1.51; Si -1.44 -2.94 0.57; H -2.14 -1.88 -1.90; Si 0.44 -2.86 1.94; N 2.54 1.82 -1.56; Si 1.95 -2.56 -1.38; Si -0.92 0.17 -3.38; N -1.41 3.26 0.69; Si -0.21 -3.44 -1.43; H 2.08 1.87 -2.47; Si 1.21 -0.70 -3.57"}}, "cell 5": {"energy_above_the_free_gas_eV": {"r²SCAN+rVV10": -0.48, "rev-vdW-DF2": -0.41, "PBE0-D3(BJ)": -0.52, "r²SCAN": -0.17}, "r²SCAN+rVV10": {"zero-point_energy_above_the_free_gas's_eV": 0.08, "gas's_wavenumbers_per_cm": [120, 150, 180, 230, 340, 410, 1070, 1610, 1630, 3410, 3530, 3560], "gas's_bonds_Å": [1.019, 1.02, 1.022], "nearest_contacts_Å": "H···H 2.11, H···H 2.20, H···H 2.31, H···N 2.35, H···H 2.55, H···N 2.67", "gas's_Bader_charge": 0.02, "from_its_centre_to_the_untouched_film's_nearest_atom_Å": 2.41, "film's_largest_move_Å": "H 0.15", "film's_strain_energy_eV": 0.07, "film's_bonds_changed": "none", "gas's_atoms_from_its_centre_Å": "N -0.04 -0.06 -0.01; H 0.22 0.34 -0.91; H -0.54 0.67 0.50; H 0.83 -0.23 0.50", "film's_atoms_within_4_Å_of_that_centre": "H -0.04 -1.49 2.07; H -1.33 -0.08 -2.28; H 0.95 -1.86 -2.00; Si -0.91 -2.51 1.43; H 2.07 -1.99 1.33; N 0.13 -3.21 0.14; N 1.59 2.63 -0.96; Si -2.87 -1.47 0.27; Si -2.32 -1.14 -2.01; H 2.90 -1.09 -1.14; N -2.22 2.20 1.08; Si 0.04 -2.95 -1.61; N -1.20 2.95 -1.18; N 1.68 2.36 2.00; Si 1.21 3.31 0.59; Si 0.28 2.97 -2.03; Si -1.18 3.44 0.46; N 3.51 1.09 0.21; H -0.77 0.87 3.57; N 0.37 1.84 -3.28; N -3.72 -0.08 0.92; H -1.68 -1.28 3.23; Si 1.71 -3.36 0.91; N -1.58 -2.69 -2.34; Si -3.62 1.49 0.30"}}}, "notes_on_the_results": {"doubts": ["The gas broke up or bonded to the film in 71 of the learned potential's 1154 relaxations to a site, and in r²SCAN+rVV10's runs at 1 of 15 sites. Those runs are left out. Many starts force it into tight places, so that share isn't a likelihood. Such a reaction could hold it more tightly, or carry it through in another form."]}, "run_times": ["r²SCAN+rVV10 relaxation and vibrations of the free gas, in VASP (4 atoms): 650 s on 16 vCPUs (Intel Xeon).", "single points in r²SCAN+rVV10, then rev-vdW-DF2, then r²SCAN, then PBE0-D3(BJ), in VASP, 16 runs (4 to 128 atoms): 165 to 1,879 s each on 16 vCPUs (AMD EPYC, Intel Xeon).", "r²SCAN+rVV10 relaxation of the film alone, in VASP, 11 runs (124 atoms): 188 to 920 s each on 16 vCPUs (AMD EPYC, Intel Xeon).", "the search for sites and paths with the learned potential PET-MAD-S 1.6, 5 runs (128 atoms): 9,077 to 13,212 s each on 16 vCPUs (AMD EPYC, Intel Xeon).", "r²SCAN+rVV10 relaxation of the gas at a site, in VASP, 15 runs (128 atoms): 166 to 874 s each on 16 vCPUs (AMD EPYC, Intel Xeon).", "r²SCAN+rVV10 search for the saddle at a top, in VASP, 40 runs (128 atoms): 357 to 2,742 s each on 16 vCPUs (AMD EPYC, Intel Xeon).", "r²SCAN+rVV10 relaxations from both sides of the highest top, in VASP, 5 runs (128 atoms): 1,037 to 1,479 s each on 16 vCPUs (AMD EPYC, Intel Xeon).", "single points in r²SCAN+rVV10, in VASP, 10 runs (124 atoms): 220 to 408 s each on 16 vCPUs (AMD EPYC, Intel Xeon).", "r²SCAN+rVV10 vibrations of the gas in the held film, in VASP, 10 runs (128 atoms): 991 to 1,974 s each on 16 vCPUs (AMD EPYC, Intel Xeon)."]}